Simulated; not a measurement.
{"formula": "Ti5TaFe6", "space_group": "Cmmm", "property": "magnetic moments under pressure", "method": {"name": "r²SCAN, from cells of slightly less and more volume with the shape and atoms relaxed, at 0 K", "program": "dft", "known_error": "In our tests of r²SCAN on three strongly magnetic metals, the net moment's fall with pressure was within 12% of the measured one in two of them, but three times too small in YFe₂, and in 29 crystals whose d ln m/d ln V was 1 or more, another meta-GGA found no magnetic order in half, and typically differed by a factor of two in the rest."}, "notes": ["The values leave out spin–orbit coupling.", "The remaining notes are on the crystal's structure and ground state.", "r²SCAN puts the magnetic metals Cr, Fe and Co too low in energy beside many of their compounds, so one that has been made can seem unstable, most of all where that element is among its competing phases.", "r²SCAN can give a metal moments that are too large, or that the real one lacks, and can choose the wrong order."], "caution": "The crystal's structure or ground state is in some doubt; see the notes after the results.", "values": {"log_moment_slope_with_log_volume": 8.59, "hydrostatic_bulk_modulus_GPa": 140}, "structure": {"cell": {"a": 4.207, "b": 12.616, "c": 5.948}, "sites": [["Ti", "2a", 0, 0, 0], ["Ti", "4i", 0, 0.3331, 0], ["Ti", "4j", 0, 0.3316, 0.5], ["Ta", "2d", 0, 0, 0.5], ["Fe", "4l", 0, 0.5, 0.2494], ["Fe", "8n", 0, 0.1667, 0.2493]], "relaxed_in": "r²SCAN", "starting_structure": "a calculated one from the Alexandria database"}, "ground_state": {"method": "r²SCAN", "program": "dft", "energy_above_hull_meV_per_atom": 20, "magnetic_order": "ferrimagnetic", "kind_of_order_is_decided_in_this_method": false}, "notes_on_the_results": {"notes": ["With 2% less and more volume (steps of 0.02 in ln V), and the shape and atoms relaxed, in the same magnetic order, the pressure changes by +3.02 and −2.59 GPa, which is a bulk modulus of 140 GPa. Each 1% of volume changes a by 0.33%, b by 0.33% and c by 0.34%.", "The integral of the spin density's size, which is 0.92 μB per atom, changes by −17.12% when squeezed and by +17.22% when stretched, so d ln m/d ln V is 8.59. The net moment changes by −0.146 and +0.177 μB per formula unit.", "The remaining notes are on the crystal's structure and ground state.", "The magnetic order is undecided, since the lowest states are too close to rank with confidence."]}, "run_times": {"this_property": ["r²SCAN relaxation in a fixed cell, 8 runs (12 atoms, 540 k-points, spin-polarised): from 36 s (1 step) to 97 s (4 steps) on 16 vCPUs (Intel Xeon), summing to 8.3 min."]}}